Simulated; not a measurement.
{"formula": "Sr2Rh5Si4", "space_group": "Fmmm", "property": "plasma frequency and Fermi velocity", "method": {"name": "r²SCAN", "program": "The DFT code and BoltzTraP2 26.3.1", "known_error": "In our tests on 28 metals, its plasma frequencies missed the measured ones by 13% in the median and were mostly too high, most of all in the magnets Fe and FeSn, at 1.7 and 2.6 times the measured."}, "notes": ["The sums over the Fermi surface are at 300 K, without spin–orbit coupling. The plasma frequency is Drude's, unscreened. All electrons are taken to have one mean free path λ, which isn't calculated. Correlations that make electrons heavier are left out."], "caution": "Some of these results are doubtful; see the notes after them.", "structure": {"cell": {"a": 5.737, "b": 10.121, "c": 13.512}, "sites": [["Sr", "8i", 0, 0, 0.3682], ["Rh", "4a", 0, 0, 0], ["Rh", "8e", 0.25, 0.25, 0], ["Rh", "8f", 0.25, 0.25, 0.25], ["Si", "16m", 0, 0.1609, 0.1285]], "relaxed_in": "r²SCAN", "starting_structure": "a calculated one from the Open Quantum Materials Database"}, "values": {"plasma_frequency_eV": 3.96, "rms_fermi_velocity_1e5_m_per_s": 4.72, "resistivity_times_mean_free_path_1e-16_ohm_m2": 16.3, "lowest_plasma_frequency_eV": 2.57, "highest_plasma_frequency_eV": 5.72, "resistivity_times_mean_free_path_along_best_axis_1e-16_ohm_m2": 8.78, "resistivity_times_mean_free_path_along_worst_axis_1e-16_ohm_m2": 30.8}, "ground_state": {"method": "r²SCAN", "program": "dft", "energy_above_hull_meV_per_atom": 49, "magnetic_order": "none"}, "notes_on_the_results": {"notes": ["The plasma frequency is 5.72 eV along c, 2.78 along a and 2.57 along b, with a root mean square of 3.96. On their own k-mesh, these sums have 0.48 states per eV and atom at the Fermi level.", "The resistivity times λ is 8.78 × 10⁻¹⁶ Ω m² along c, 26.6 along a and 30.8 along b, with a harmonic mean of 16.3.", "A check of the slopes at some points suggests that the interpolation makes the plasma frequency about 5% too low."]}, "run_times": {"this_property": ["r²SCAN single point with band energies, 21 runs (11 atoms, 240 k-points): from 10 s (bands at 95 k-points) to 32 s (bands at 1,300 k-points) on 16 vCPUs (AMD EPYC), summing to 8.6 min.", "BoltzTraP2, band interpolation and Boltzmann transport, 4 runs (11 atoms, 6 bands): from 6 s (95 irreducible k-points) to 13 s (1,323 irreducible k-points) on 4 vCPUs (AMD EPYC), summing to 33 s.", "BoltzTraP2, band interpolation and Boltzmann transport, 2 runs (11 atoms, 6 bands): 49 s (3,900 irreducible k-points) and 6.0 min (10,780 irreducible k-points) on 32 vCPUs.", "Together these used 6.0 vCPU-hours."]}}